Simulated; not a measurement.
{"formula": "KTi5S8", "space_group": "C2/m", "property": "Bader charges", "method": {"name": "r²SCAN, with Bader's analysis of the density", "program": "our DFT code", "known_error": "In our tests on over 100 crystals, our DFT code's and VASP's mean charges of an element differed by 0.01 e in the median, and by about 0.3 e at most, in perchlorates, where our DFT code's match a calculation with all the electrons."}, "notes": ["Sites are numbered by element in the order of the structure's list, and are given only where an element's atoms differ by 0.05 e or more.", "A Bader charge is not an oxidation state: in a salt it's usually smaller, and in an alloy it also counts how the atoms share the space.", "Our own script averages the atoms' charges, and gives any maximum of the density on a bond between two like atoms of a non-metal or metalloid to those atoms.", "Electrons between the atoms, as in an electride, count as an atom's unless the density has a maximum there.", "The remaining notes are on the crystal's structure and ground state.", "Without a U, r²SCAN can turn an insulating sulfide or selenide with moments into a metal, as r²SCAN did GaV₄S₈ in our tests, though most such metals had no gap in HSE06 either.", "r²SCAN can give a metal moments that are too large, or that the real one lacks, and can choose the wrong order."], "structure": {"cell": {"a": 17.78, "b": 3.46, "c": 8.898, "beta": 104.83}, "sites": [["K", "2a", 0, 0, 0], ["Ti", "2d", 0, 0.5, 0.5], ["Ti", "4i", 0.1636, 0, 0.4916], ["Ti", "4i", 0.2069, 0, 0.8504], ["S", "4i", 0.0761, 0, 0.6623], ["S", "4i", 0.2583, 0, 0.3316], ["S", "4i", 0.3381, 0, 0.0046], ["S", "4i", 0.4122, 0, 0.6727]], "relaxed_in": "r²SCAN", "starting_structure": "a calculated one, made by putting other elements into a structure from the Materials Project or the Crystallography Open Database and relaxing it with the learned potential PET-OMat"}, "values": {"mean_charges_e": {"K": 0.85, "Ti": 1.7, "S": -1.17}, "charges_of_unlike_sites_e": {"Ti1": 1.76, "Ti2": 1.7, "Ti3": 1.67, "S1": -1.16, "S2": -1.27, "S3": -1.14, "S4": -1.12}, "mean_basin_volumes_Å3": {"K": 21.0, "Ti": 9.3, "S": 24.6}}, "ground_state": {"method": "r²SCAN", "program": "our DFT code", "energy_above_hull_meV_per_atom": 2, "magnetic_order": "antiferromagnetic"}, "run_times": {"this_property": ["Our DFT code, r²SCAN single point with Bader charges (28 atoms, 225 k-points, spin-polarised): 3.9 min on 16 vCPUs (Intel Xeon)."]}}